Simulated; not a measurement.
{"formula": "SrPd2Sb2", "space_group": "P4/nmm", "property": "surface energy and work function", "of": {"face": "(1 0 0)", "termination": "SrPd2Sb2, with SrPd2Sb2 at 2.33 Å beneath it as cut"}, "method": {"name": "r²SCAN on a slab", "program": "dft", "known_error": "In our r²SCAN tests, work functions were 0.2 eV too low on average and up to 0.7 (37 faces of 16 crystals), and five elements' mean surface energies within 21% of measurement; compounds' are untested."}, "notes": ["The surface stress is rough: in our test on one face of a metal, it went from 0.8 to 1.9 N/m with the mesh and the thickness.", "The cut breaks 11.9 Sr–Pd (3.49 to 3.59 Å), 11.9 Sr–Sb (3.52 to 3.64 Å), 8.0 Pd–Sb (2.70 to 2.71 Å) and 4.0 Pd–Pd (3.30 Å) bonds per nm², for the two new faces together.", "The slab is bare and stoichiometric. A learned potential (PET-OMat) chose its cut and starting positions, from which r²SCAN relaxed it. A reconstruction may have been missed, and no other thickness was tried.", "The values leave out spin–orbit coupling."], "values": {"surface_energy_J_per_m2": 0.69, "work_function_eV": 4.06, "tensile_surface_stress_averaged_over_directions_N_per_m": 1.8, "outer_atoms_move_out_from_slab_middle_A": {"Sr": -0.17, "Pd": {"least": -0.42, "greatest": -0.07}, "Sb": 0.19}}, "structure": {"origin_choice": 2, "cell": {"a": 4.667, "c": 10.771}, "sites": [["Sr", "2c", 0.25, 0.25, 0.2407], ["Pd", "2a", 0.75, 0.25, 0], ["Pd", "2c", 0.25, 0.25, 0.6279], ["Sb", "2b", 0.75, 0.25, 0.5], ["Sb", "2c", 0.25, 0.25, 0.8735]], "relaxed_in": "r²SCAN", "starting_structure": "a calculated one from the Materials Project", "slab": {"atoms": 30, "thickness_A": 14.0, "surface_cell": {"a": 4.67, "b": 10.77, "gamma": 90.0}}}, "ground_state": {"method": "r²SCAN", "program": "dft", "energy_above_hull_meV_per_atom": 0, "magnetic_order": "none"}, "run_times": {"this_property": ["The learned potential PET-OMat, first guess at the structure, which DFT may not use (10 atoms): 8 s on 4 vCPUs (Intel Xeon).", "The learned potential PET-OMat, screening and relaxations of candidate slabs, 4 runs (at most 112 atoms): from 31 s (1 face) to 4.1 min (13 faces) on 16 vCPUs, summing to 6.2 min.", "r²SCAN relaxation in a fixed cell, 6 runs (cell with vacuum): from 12 s (10 atoms, 64 k-points, 4 steps) to 3.9 min (30 atoms, 32 k-points, 5 steps) on 16 vCPUs, summing to 10 min.", "r²SCAN single point, 10 runs: from 17 s (10 atoms, 1,008 k-points) to 2.3 min (60 atoms, 30 k-points, cell with vacuum) on 16 vCPUs, summing to 9.3 min.", "r²SCAN single point (10 atoms, 144 k-points, cell with vacuum): 33 s on 4 vCPUs (AMD EPYC).", "Together these used 6.9 vCPU-hours.", "These runs were for 6 cuts of its faces together."]}}